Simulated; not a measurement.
{"formula": "MgAg2Au8", "space_group": "C2/m", "property": "relaxed structure and formation energy", "method": {"name": "r²SCAN", "program": "dft", "known_error": "On alloys and other crystals with few anions or none in our tests, it missed measured formation enthalpies by 0.05 eV per atom and volumes by 1.5% on average. Its competing phases and elements may have used any of our builds. Put on one zero, their energies agreed within 0.13 meV per atom in nine of ten, but about one magnetic run in fifty ended in another state."}, "notes": ["A learned potential took the relaxation's first steps, and DFT finished it. No distortion of lower symmetry was looked for, except any that an order of spins or orbitals brings, so the crystal may be unstable against one.", "The values with spin–orbit coupling rest on a further run, with no atom moved. All the others leave it out.", "The hull is built from a list of measured and predicted phases of these elements, in the same method. Most of those were relaxed by a learned potential and then loosely by DFT, which in a few left the potential's cell as it was.", "In our tests the cohesive energies of 22 transition metals missed by 0.4 eV per atom on average, and a compound carries its elements' errors in proportion.", "The states at the Fermi level are averaged over about 0.1 eV.", "A label such as Au1 counts that element's sites, in the structure's order.", "The formation energy is relative to hcp Mg, fcc Ag and fcc Au.", "Our list of phases has no other structure of this formula, so none was compared."], "values": {"formation_energy_eV_per_atom": -0.187, "energy_above_hull_meV_per_atom": 2, "cohesive_energy_eV_per_atom": 3.35, "band_gap_eV": 0.0, "states_at_fermi_level_per_eV_per_atom": 0.25, "unenhanced_sommerfeld_coefficient_mJ_per_K2_per_mol_of_atoms": 0.59, "density_g_per_cm3": 15.76, "volume_Å3_per_atom": 17.39, "magnetic_order": "none", "formation_energy_with_spin_orbit_eV_per_atom": -0.187, "band_gap_with_spin_orbit_eV": 0.0, "states_at_fermi_level_with_spin_orbit_per_eV_per_atom": 0.26, "dimensions_of_bonding": 3, "is_polar": false, "nearest_neighbours_Å": {"Mg–Au": 2.86, "Au–Au": 2.87, "Ag–Ag": 2.9}, "neighbours": {"Mg": "12 Au (2 at 2.86, 4 at 2.88 and 6 at 2.90 Å) [cuboctahedron]", "Ag": "2 Ag at 2.90 Å and 10 Au at 2.90 to 2.95 Å [cuboctahedron]", "Au1": "1 Mg at 2.86 Å, 8 Au at 2.87 to 2.98 Å and 3 Ag (2 at 2.90 and 1 at 2.92 Å) [cuboctahedron]", "Au2": "8 Au at 2.88 to 2.98 Å, 1 Mg at 2.90 Å and 3 Ag (2 at 2.92 and 1 at 2.94 Å) [cuboctahedron]", "Au3": "7 Au at 2.87 to 2.94 Å, 2 Mg at 2.88 Å and 3 Ag (1 at 2.91 and 2 at 2.95 Å) [cuboctahedron]", "Au4": "9 Au at 2.88 to 2.95 Å, 2 Mg at 2.90 Å and 1 Ag at 2.90 Å [cuboctahedron]"}, "lowest_mixture_of_other_formulas": [{"formula": "AgAu3", "space_group": "Pm-3m", "share_of_atoms": 0.404, "formation_energy_eV_per_atom": -0.06, "structure_is_from": "the Materials Project"}, {"formula": "Mg3Au10", "space_group": "P6_3/m", "share_of_atoms": 0.394, "formation_energy_eV_per_atom": -0.382, "structure_is_by_analogy": true}, {"formula": "Ag2Au3", "space_group": "P4/m", "share_of_atoms": 0.202, "formation_energy_eV_per_atom": -0.071, "structure_is_from": "OQMD"}], "energy_above_that_mixture_meV_per_atom": 2}, "structure": {"cell": {"a": 14.875, "b": 4.085, "c": 6.529, "beta": 105.33}, "sites": [["Mg", "2a", 0, 0, 0], ["Ag", "4i", 0.2749, 0, 0.3677], ["Au", "4i", 0.0904, 0, 0.4452], ["Au", "4i", 0.1812, 0, 0.911], ["Au", "4i", 0.3651, 0, 0.8219], ["Au", "4i", 0.4542, 0, 0.2705]], "relaxed_in": "r²SCAN", "before_relaxation": {"source": "a calculated one from the Alexandria database", "space_group": "C2/m", "cell": {"a": 14.981, "b": 4.13, "c": 6.61, "beta": 105.54}, "sites": [["Mg", "2a", 0, 0, 0], ["Ag", "4i", 0.2749, 0, 0.3676], ["Au", "4i", 0.0902, 0, 0.4458], ["Au", "4i", 0.1812, 0, 0.9107], ["Au", "4i", 0.3649, 0, 0.822], ["Au", "4i", 0.4543, 0, 0.2703]]}}, "notes_on_the_results": {"notes": ["The relaxed crystal is itself among the listed phases, one from Alexandria.", "No lower state came from starting with parallel spins."]}, "run_times": {"relaxation_and_ground_state": ["The learned potential PET-MAD, first guess at the structure, which DFT may not use (11 atoms): 9 s on 4 vCPUs (AMD EPYC).", "r²SCAN single point, 2 runs (11 atoms): 12 s (60 k-points, spin-polarised) and 23 s (200 k-points, light settings) on 4 vCPUs (Intel Xeon).", "r²SCAN single point, 3 runs (11 atoms): from 10 s (200 k-points, spin-polarised, light settings) to 16 s (450 k-points) on 16 vCPUs (Intel Xeon), summing to 42 s.", "r²SCAN relaxation, 2 runs (11 atoms, 5 steps): 21 s (200 k-points) and 28 s (450 k-points) on 16 vCPUs (Intel Xeon).", "r²SCAN single point with band energies (11 atoms, 240 k-points, bands at 333 k-points): 27 s on 16 vCPUs (Intel Xeon).", "r²SCAN single point with density of states (11 atoms, 135 k-points, 1,080-point k-mesh for the density of states): 20 s on 16 vCPUs (Intel Xeon).", "r²SCAN+SOC single point with density of states (11 atoms, 135 k-points, 1,080-point k-mesh for the density of states): 47 s on 16 vCPUs (AMD EPYC).", "Together these used 52 vCPU-minutes."]}}